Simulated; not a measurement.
{"formula": "Mg6In2Ga", "space_group": "C2/m", "property": "Bader charges", "method": {"name": "r²SCAN, with Bader's analysis of the density", "program": "our DFT code", "known_error": "In our tests on over 100 crystals, our DFT code's and VASP's mean charges of an element differed by 0.01 e in the median, and by about 0.3 e at most, in perchlorates, where our DFT code's match a calculation with all the electrons."}, "notes": ["Sites are numbered by element in the order of the structure's list, and are given only where an element's atoms differ by 0.05 e or more.", "A Bader charge is not an oxidation state: in a salt it's usually smaller, and in an alloy it also counts how the atoms share the space.", "Our own script averages the atoms' charges, and gives any maximum of the density on a bond between two like atoms of a non-metal or metalloid to those atoms.", "Electrons between the atoms, as in an electride, count as an atom's unless the density has a maximum there."], "structure": {"cell": {"a": 5.428, "b": 15.902, "c": 5.282, "beta": 119.9}, "sites": [["Mg", "4i", 0.3231, 0, 0.1603], ["Mg", "8j", 0.175, 0.3382, 0.337], ["In", "4g", 0, 0.1678, 0], ["Ga", "2c", 0, 0, 0.5]], "relaxed_in": "r²SCAN", "starting_structure": "a calculated one from the Alexandria database"}, "values": {"mean_charges_e": {"Mg": 1.25, "In": -2.62, "Ga": -2.19}, "charges_of_unlike_sites_e": {"Mg1": 1.2, "Mg2": 1.27}, "mean_basin_volumes_Å3": {"Mg": 9.9, "In": 48.7, "Ga": 40.5}, "electrons_outside_the_atoms_per_formula_unit": 0.05}, "ground_state": {"method": "r²SCAN", "program": "our DFT code", "energy_above_hull_meV_per_atom": 83, "magnetic_order": "none"}, "notes_on_the_results": {"notes": ["The density has maxima away from the nuclei, whose 0.05 electrons per formula unit belong to no atom.", "The remaining notes are on the crystal's structure and ground state.", "The crystal lies 83 meV per atom above another structure of this formula, one from Alexandria in space group P-62m."]}, "run_times": {"this_property": ["Our DFT code, r²SCAN single point with Bader charges (9 atoms, 448 k-points): 9 s on 16 vCPUs (AMD EPYC)."]}}